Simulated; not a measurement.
{"stack_from_the_bottom_up": "W(110) | 4 atomic planes of Ti(0001) | W(110)", "subject": "The electrical resistance and the adhesion of a thin crystalline layer between two conductors, as at the floor of a via in a chip's wiring.", "series": ["Conductors on both sides of 4 atomic planes of Ti(0001) (what changes is the conductor, and with it the match of the lattices)", "W(110) | 4 atomic planes of Ti(0001) | another conductor (what changes is that conductor, and with it the match of the lattices)", "Films of Ti(0001) between two crystals of W(110) (what changes is the film's thickness)", "Liners between two crystals of W(110) (what changes is the liner, which is one sheet, a film of about 1 nm, or a few such films)"], "method": {"structure": "Plane-wave PAW r²SCAN in our DFT code, at 0 K, with a smooth cutoff centred on 450 eV and no spin–orbit coupling. The slab has 206 atoms and 106 Å², with vacuum beyond it and a dipole correction. Its crystals share one plane lattice, at which each bulk was relaxed along the normal. Each lead's outer planes keep that bulk's spacing, and the upper ones move as one block. The rest was relaxed with 8 k-points in the plane and 0.2 eV of Gaussian smearing, without spin.", "search": "The learned potentials PET-MAD-XS and PET-MAD proposed forms, in 360 relaxations and short anneals. Those varied each crystal's translation and twin, and the number of each lead's atoms at its face (by whole formula units), which come from or go to its bulk. 2 of 2 independent searches ended within 0.01 J/m² of PET-MAD's lowest. r²SCAN relaxed 2 forms, and the lowest that kept both leads' crystals whole is given, whose start PET-MAD had put 0.01 J/m² over its own. The faces, their terminations and orientation, and the repeat were chosen, and not searched. The interfaces were kept sharp, so mixing and reaction weren't tried.", "resistance": "Landauer transmission at zero bias between two semi-infinite perfect crystals, from plane-wave PAW DFT in our DFT code, in r²SCAN, PBEsol, LAK (the meta-GGA of Lebeda, Aschebrock and Kümmel) and PBEsol+SOC (with spin–orbit coupling), all on one structure. The junction's potential comes from a slab of 356 atoms, with about 15 Å or more of each crystal, k-points that span 38 Å or more, a Gaussian smearing of 0.1 eV and no search for lower electronic states. Each crystal's potential comes from a bulk run of its own. The plane waves fade out smoothly around 360 eV in r²SCAN, 330 eV in PBEsol, 570 eV in LAK and 330 eV in PBEsol+SOC. The conductance per area, G, is averaged over the electrons' energies at 300 K, with the atoms at rest, and is summed over 50 inequivalent k-points in r²SCAN, on a fixed mesh of 12×8. With G₁ and G₂ the perfect crystals' ballistic conductances, the specific resistance is 1/G − (1/G₁ + 1/G₂)/2, a formula that takes the arriving electrons' directions to be randomised. 1 fΩ m² is 10⁻¹⁵ Ω m².", "adhesion": "The work of adhesion parts two materials. A bare lead is left with a perfect, pure face, for which any atoms come from or go to its bulk, and a film stays on its other side. The stack has the same layers from both ends, so only its upper side was parted. Each half keeps the stack's plane lattice, and was shaken and relaxed by r²SCAN, with no search for reconstructions. The energies are single points with 18 k-points and 0.15 eV of smearing, extrapolated to none, each with a search for lower electronic states, which tries other magnetic orders in r²SCAN only. PBEsol and RPBE use r²SCAN's structures, scaled evenly to their own mean volume of the two leads."}, "checks_and_errors": {"resistance": "This method missed its lab check. On sharp joins of 27 pairs of elemental metals, the main method differed from the resistances measured in cold, mostly sputtered multilayers by a factor of 1.8 on average, with 16 too high, and several off by over threefold. A magnet counted by a quarter of the sum of its two spins' resistances. Without the 4 pairs that mix most in those samples the mean factor was 1.6. Where two pairs' measurements differ by over 75%, it ordered them rightly 83% of the time. Through a layer of h-BN it was many orders of magnitude under the one measurement, whose transferred sheet may not have been in clean contact. We found no usable measurement for a conducting liner, a residue or a compound's join. As a second code, SIESTA with TBtrans repeated 88 of our smaller junctions in PBEsol, on the same structures and by the same formula. Of those, 53 had a liner or residue, and 81 were drawn at random. It gave no result on 2 more. It hadn't finished 2 more. Our DFT code's whole resistance differed from SIESTA's by a median 1.9%, and by at most 17%.", "adhesion": "Works of adhesion missed our lab check, on 12 similar pairs, nearly all with Cu. Clean cells at 0 K differed from the measurements, most of which were made hot, by 99% of their size on average (10 too high).", "our_tests_of_these_stacks": "In 12 stacks, longer leads with refined k-points moved the resistance by under 4%, but by 9% through graphene. In eight, denser k-points moved the work by under 1%. Relaxing 4 Å more of each lead moved the work by up to 3%, and the resistance by up to 4% in six joins and by 5, 9 and 21% through three crystalline films. In 11 such stacks drawn at random, a search of twice the effort from another seed found a form over 0.01 J/m² lower once, by 0.08 J/m². The match matters more: Mo(001) | TiN(001) | Mo(001) had about three times the resistance and twice the adhesion with Mo[100] along TiN[110], atom for atom, as with their cube axes aligned, at 8:9 cells.", "limits": "The film has no vacancies or grain boundaries, and its atoms are at rest, so it lacks a real film's own resistivity, and its resistance needn't rise with its thickness. A real liner is often amorphous, off its formula or oxidised. A small repeat has no widely spaced misfit dislocations, and fixes the crystals' orientation and strain."}, "layers_in_r²SCAN": {"lower W": {"crystal": "bcc", "surface_cells": 15, "principal_strains_in_the_plane_percent": [0.0, -0.7], "strain_along_the_normal_percent": 0.3}, "Ti": {"crystal": "hcp", "surface_cells": 14, "principal_strains_in_the_plane_percent": [1.3, 0.0], "height_from_its_lowest_atom_to_its_highest_A": 7.04, "mean_and_largest_distance_of_an_atom_from_its_crystal's_site_A": [0.18, 0.4], "least_angle_between_its_closest_rows_and_those_of_the_crystal_below_deg": 0}, "upper W": {"crystal": "bcc", "surface_cells": 15, "principal_strains_in_the_plane_percent": [0.0, -0.7], "strain_along_the_normal_percent": 0.3, "least_angle_between_its_closest_rows_and_those_of_the_crystal_below_deg": 0}, "atoms_added_to_the_lower_and_the_upper_lead's_perfect_face": [0, 0]}, "resistance": {"by_method": {"r²SCAN": {"specific_resistance_fOhm_m2": 3.5, "conductance_per_fOhm_m2": 0.211, "perfect_crystal's_ballistic_conductance_per_fOhm_m2": 0.809, "percent_of_channels_reflected": 73.9, "change_in_the_resistance_on_every_other_k_point_percent": -3.2}, "PBEsol": {"specific_resistance_fOhm_m2": 2.99, "conductance_per_fOhm_m2": 0.2433, "perfect_crystal's_ballistic_conductance_per_fOhm_m2": 0.891, "percent_of_channels_reflected": 72.7, "change_in_the_resistance_on_every_other_k_point_percent": -1.1}, "LAK": {"specific_resistance_fOhm_m2": 4.2, "conductance_per_fOhm_m2": 0.1784, "perfect_crystal's_ballistic_conductance_per_fOhm_m2": 0.71, "percent_of_channels_reflected": 74.9, "change_in_the_resistance_on_every_other_k_point_percent": -4.1}, "PBEsol+SOC": {"specific_resistance_fOhm_m2": 3.65, "conductance_per_fOhm_m2": 0.2006, "perfect_crystal's_ballistic_conductance_per_fOhm_m2": 0.747, "percent_of_channels_reflected": 73.1, "change_in_the_resistance_on_every_other_k_point_percent": -1.1}}, "range_across_methods_as_percent_of_their_mean": 33.8, "what_it_adds_to_a_via_of_10_by_10_nm_in_r²SCAN_ohm": 35.0}, "adhesion": {"Ti | upper W": {"work_of_adhesion_J_m2": {"r²SCAN": 5.08, "PBEsol": 5.38, "RPBE": 4.53}, "work_functions_of_the_parted_faces_in_r²SCAN_eV": {"lower half": 4.0, "upper half": 4.84}}}, "with_copper_for_comparison": {"Cu(111) | 4 atomic planes of Ti(0001) | Cu(111)": {"specific_resistance_fOhm_m2": {"r²SCAN": 4.98, "PBEsol": 4.11, "LAK": 5.56}, "work_of_adhesion_J_m2": {"r²SCAN": 3.36, "PBEsol": 3.64, "RPBE": 2.73}}}, "bonds_and_charges_in_r²SCAN": {"lower W | Ti": {"spacing_of_the_two_first_layers_A": 2.29, "their_ranges_of_heights_A": [0.07, 0.16], "pairs_of_the_two_materials": {"W-Ti": {"shortest_A": 2.68, "within_3.48_A": {"per_nm2": 48.2, "mean_A": 2.96}}}, "atoms_at_the_interface": {"lower W": {"W": {"atoms": 15}}, "Ti": {"Ti": {"atoms": 14}}}}, "Ti | upper W": {"spacing_of_the_two_first_layers_A": 2.29, "their_ranges_of_heights_A": [0.16, 0.07], "pairs_of_the_two_materials": {"Ti-W": {"shortest_A": 2.68, "within_3.48_A": {"per_nm2": 48.2, "mean_A": 2.96}}}, "atoms_at_the_interface": {"Ti": {"Ti": {"atoms": 14}}, "upper W": {"W": {"atoms": 15}}}}, "the leads' deeper relaxed planes": {"lower W": {"W": {"atoms": 30}}, "upper W": {"W": {"atoms": 30}}}}, "notes": ["r²SCAN found moments of up to 1.4 μB in the lower half, counting the slab's far faces.", "PBEsol found moments of up to 0.4 μB in the lower half, counting the slab's far faces.", "RPBE found moments of up to 1.1 μB in the lower half, counting the slab's far faces."], "structure": {"about": "The relaxed slab. Its first 30 atoms and its next 30 are perfect crystal, which the lower and the upper lead continue.", "cell_A": [[7.764, 0.0, 0.0], [0.0, 13.6325, 0.0], [0.0, 0.0, 43.0]], "atoms_A": [["W", 5.176, 9.997, 8.747], ["W", 0.0, 10.906, 8.747], ["W", 2.588, 11.815, 8.747], ["W", 5.176, 12.724, 8.747], ["W", 0.0, 0.0, 8.747], ["W", 2.588, 0.909, 8.747], ["W", 5.176, 1.818, 8.747], ["W", 0.0, 2.726, 8.747], ["W", 2.588, 3.635, 8.747], ["W", 5.176, 4.544, 8.747], ["W", 0.0, 5.453, 8.747], ["W", 2.588, 6.362, 8.747], ["W", 5.176, 7.271, 8.747], ["W", 0.0, 8.179, 8.747], ["W", 2.588, 9.088, 8.747], ["W", 6.47, 9.088, 6.5], ["W", 1.294, 9.997, 6.5], ["W", 3.882, 10.906, 6.5], ["W", 6.47, 11.815, 6.5], ["W", 1.294, 12.724, 6.5], ["W", 3.882, 0.0, 6.5], ["W", 6.47, 0.909, 6.5], ["W", 1.294, 1.818, 6.5], ["W", 3.882, 2.726, 6.5], ["W", 6.47, 3.635, 6.5], ["W", 1.294, 4.544, 6.5], ["W", 3.882, 5.453, 6.5], ["W", 6.47, 6.362, 6.5], ["W", 1.294, 7.271, 6.5], ["W", 3.882, 8.179, 6.5], ["W", 4.216, 0.487, 33.72], ["W", 1.628, 13.211, 33.72], ["W", 6.804, 12.302, 33.72], ["W", 4.216, 11.393, 33.72], ["W", 1.628, 10.484, 33.72], ["W", 6.804, 9.575, 33.72], ["W", 4.216, 8.666, 33.72], ["W", 1.628, 7.758, 33.72], ["W", 6.804, 6.849, 33.72], ["W", 4.216, 5.94, 33.72], ["W", 1.628, 5.031, 33.72], ["W", 6.804, 4.122, 33.72], ["W", 4.216, 3.213, 33.72], ["W", 1.628, 2.305, 33.72], ["W", 6.804, 1.396, 33.72], ["W", 5.51, 13.211, 35.967], ["W", 2.922, 12.302, 35.967], ["W", 0.334, 11.393, 35.967], ["W", 5.51, 10.484, 35.967], ["W", 2.922, 9.575, 35.967], ["W", 0.334, 8.666, 35.967], ["W", 5.51, 7.758, 35.967], ["W", 2.922, 6.849, 35.967], ["W", 0.334, 5.94, 35.967], ["W", 5.51, 5.031, 35.967], ["W", 2.922, 4.122, 35.967], ["W", 0.334, 3.213, 35.967], ["W", 5.51, 2.305, 35.967], ["W", 2.922, 1.396, 35.967], ["W", 0.334, 0.487, 35.967], ["W", 1.356, 12.725, 15.465], ["W", 3.952, -0.001, 15.452], ["W", 6.527, 0.893, 15.424], ["W", 1.32, 1.812, 15.456], ["W", 3.892, 2.723, 15.48], ["W", 6.467, 3.633, 15.489], ["W", 1.277, 4.545, 15.483], ["W", 3.841, 5.465, 15.454], ["W", 6.408, 6.372, 15.452], ["W", 1.228, 7.272, 15.472], ["W", 3.832, 8.181, 15.48], ["W", 6.442, 9.09, 15.486], ["W", 1.292, 9.998, 15.487], ["W", 3.903, 10.908, 15.484], ["W", 6.514, 11.813, 15.475], ["W", 2.597, 11.812, 13.241], ["W", 5.185, 12.72, 13.233], ["W", 0.015, -0.002, 13.227], ["W", 2.606, 0.914, 13.227], ["W", 5.191, 1.826, 13.219], ["W", 0.009, 2.731, 13.213], ["W", 2.585, 3.634, 13.216], ["W", 5.164, 4.539, 13.219], ["W", 7.748, 5.446, 13.231], ["W", 2.572, 6.357, 13.238], ["W", 5.165, 7.269, 13.239], ["W", 7.755, 8.179, 13.244], ["W", 2.582, 9.088, 13.247], ["W", 5.175, 9.996, 13.246], ["W", 0.005, 10.903, 13.244], ["W", 3.883, 10.902, 10.999], ["W", 6.474, 11.811, 10.997], ["W", 1.301, 12.72, 10.996], ["W", 3.887, -0.003, 10.995], ["W", 6.472, 0.906, 10.992], ["W", 1.294, 1.814, 10.991], ["W", 3.88, 2.725, 10.99], ["W", 6.47, 3.637, 10.992], ["W", 1.295, 4.548, 10.992], ["W", 3.881, 5.457, 10.994], ["W", 6.467, 6.364, 10.997], ["W", 1.288, 7.272, 10.999], ["W", 3.876, 8.18, 11.0], ["W", 6.467, 9.088, 11.0], ["W", 1.293, 9.995, 11.0], ["Ti", 5.943, 2.104, 17.747], ["Ti", 1.185, 3.155, 17.877], ["Ti", 4.161, 4.193, 17.846], ["Ti", 7.105, 5.201, 17.767], ["Ti", 2.148, 6.176, 17.744], ["Ti", 4.882, 7.129, 17.746], ["Ti", 7.584, 8.087, 17.761], ["Ti", 2.503, 9.043, 17.76], ["Ti", 5.167, 9.993, 17.757], ["Ti", 0.062, 10.946, 17.752], ["Ti", 2.727, 11.9, 17.751], ["Ti", 5.405, 12.847, 17.737], ["Ti", 0.339, 0.168, 17.713], ["Ti", 3.086, 1.14, 17.725], ["Ti", 5.03, 0.791, 20.044], ["Ti", 0.107, 1.745, 20.07], ["Ti", 3.038, 2.786, 20.09], ["Ti", 5.907, 3.82, 20.084], ["Ti", 0.906, 4.848, 20.096], ["Ti", 3.657, 5.788, 20.096], ["Ti", 6.395, 6.71, 20.089], ["Ti", 1.378, 7.663, 20.083], ["Ti", 4.103, 8.619, 20.074], ["Ti", 6.812, 9.582, 20.076], ["Ti", 1.76, 10.548, 20.075], ["Ti", 4.493, 11.513, 20.07], ["Ti", 7.241, 12.478, 20.048], ["Ti", 2.231, 13.468, 20.036], ["Ti", 6.074, 2.121, 22.384], ["Ti", 1.18, 3.155, 22.378], ["Ti", 4.11, 4.195, 22.398], ["Ti", 6.95, 5.149, 22.424], ["Ti", 1.985, 6.105, 22.431], ["Ti", 4.739, 7.095, 22.419], ["Ti", 7.487, 8.059, 22.397], ["Ti", 2.456, 9.024, 22.392], ["Ti", 5.168, 9.99, 22.391], ["Ti", 0.113, 10.953, 22.393], ["Ti", 2.838, 11.909, 22.384], ["Ti", 5.585, 12.863, 22.379], ["Ti", 0.559, 0.152, 22.371], ["Ti", 3.31, 1.093, 22.371], ["Ti", 2.068, 13.397, 24.723], ["Ti", 4.876, 0.739, 24.7], ["Ti", 3.033, 2.786, 24.59], ["Ti", 6.039, 3.836, 24.721], ["Ti", 0.057, 1.748, 24.621], ["Ti", 1.131, 4.801, 24.743], ["Ti", 3.877, 5.773, 24.754], ["Ti", 6.575, 6.726, 24.73], ["Ti", 1.489, 7.673, 24.716], ["Ti", 4.154, 8.627, 24.715], ["Ti", 6.812, 9.58, 24.71], ["Ti", 1.713, 10.53, 24.707], ["Ti", 4.396, 11.485, 24.707], ["Ti", 7.098, 12.444, 24.721], ["W", 0.323, 3.217, 26.987], ["W", 5.512, 2.307, 26.978], ["W", 2.938, 1.395, 26.984], ["W", 0.374, 0.475, 27.013], ["W", 5.572, 13.2, 27.016], ["W", 2.987, 12.3, 26.996], ["W", 0.384, 11.391, 26.987], ["W", 5.537, 10.482, 26.981], ["W", 2.924, 9.574, 26.98], ["W", 0.312, 8.664, 26.983], ["W", 5.465, 7.759, 26.992], ["W", 2.859, 6.847, 27.002], ["W", 0.264, 5.941, 27.015], ["W", 5.452, 5.047, 27.043], ["W", 2.895, 4.128, 27.011], ["W", 1.629, 2.306, 29.252], ["W", 6.814, 1.401, 29.248], ["W", 4.231, 0.494, 29.236], ["W", 1.643, 13.215, 29.23], ["W", 6.815, 12.303, 29.228], ["W", 4.225, 11.393, 29.223], ["W", 1.634, 10.485, 29.22], ["W", 6.804, 9.576, 29.221], ["W", 4.21, 8.669, 29.223], ["W", 1.618, 7.76, 29.226], ["W", 6.794, 6.852, 29.234], ["W", 4.2, 5.941, 29.24], ["W", 1.609, 5.026, 29.24], ["W", 6.788, 4.113, 29.248], ["W", 4.205, 3.208, 29.254], ["W", 2.921, 1.392, 31.475], ["W", 0.335, 0.483, 31.473], ["W", 5.513, 13.209, 31.47], ["W", 2.928, 12.3, 31.468], ["W", 0.34, 11.393, 31.467], ["W", 5.513, 10.485, 31.468], ["W", 2.922, 9.577, 31.467], ["W", 0.333, 8.67, 31.468], ["W", 5.506, 7.761, 31.47], ["W", 2.915, 6.853, 31.471], ["W", 0.328, 5.943, 31.472], ["W", 5.507, 5.034, 31.475], ["W", 2.921, 4.125, 31.476], ["W", 0.335, 3.215, 31.477], ["W", 5.509, 2.303, 31.475]]}, "run_times": ["r²SCAN relaxation of a bulk crystal, in our DFT code, 2 runs (1 to 2 atoms): 5 s each on 8 vCPUs (AMD EPYC).", "r²SCAN relaxation of the bulk crystals on their common plane lattice, in our DFT code (1 atoms): 67 s on 16 vCPUs (Intel Xeon 6975P-C).", "search for the stack's forms with the learned potentials PET-MAD-XS and PET-MAD, 2 runs (206 atoms): 808 to 1,210 s each on 16 vCPUs (AMD EPYC).", "r²SCAN relaxation of the stack, in our DFT code, 2 runs (206 atoms): 978 to 2,305 s each on 32 vCPUs (AMD EPYC).", "r²SCAN single point, in our DFT code, 3 runs (131 to 206 atoms): 183 to 265 s each on one H100.", "r²SCAN relaxation of one of the parted halves, in our DFT code, 2 runs (131 atoms): 28 to 52 s each on one H100.", "PBEsol relaxation of a bulk crystal, in our DFT code (1 atoms): 4 s on 8 vCPUs (AMD EPYC).", "PBEsol single point, in our DFT code (131 atoms): 1,004 s on 32 vCPUs (AMD EPYC).", "RPBE relaxation of a bulk crystal, in our DFT code (1 atoms): 5 s on 8 vCPUs (AMD EPYC).", "RPBE single point, in our DFT code (131 atoms): 540 s on 32 vCPUs (AMD EPYC).", "r²SCAN relaxation of one of the parted halves, in our DFT code (75 atoms): 217 s on 16 vCPUs (Intel Xeon 6975P-C).", "r²SCAN single point, in our DFT code (75 atoms): 4,073 s on 16 vCPUs (Intel Xeon).", "PBEsol single point, in our DFT code (75 atoms): 1,402 s on 16 vCPUs (Intel Xeon).", "RPBE single point, in our DFT code (75 atoms): 2,219 s on 16 vCPUs (Intel Xeon).", "PBEsol single point, in our DFT code (206 atoms): 62 s on one H100.", "RPBE single point, in our DFT code (206 atoms): 73 s on one H100.", "r²SCAN transmission in our DFT code (356 atoms): 249 s on one H100.", "PBEsol transmission in our DFT code (356 atoms): 213 s on one H100.", "LAK transmission in our DFT code (356 atoms): 290 s on one H100.", "PBEsol+SOC transmission in our DFT code (356 atoms): 1,156 s on one H100."]}